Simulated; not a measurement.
{"formula": "Fe4Rh5Au", "space_group": "P4/mmm", "property": "Bader charges", "method": {"name": "r²SCAN, with Bader's analysis of the density", "program": "our DFT code", "known_error": "In our tests on over 100 crystals, our DFT code's and VASP's mean charges of an element differed by 0.01 e in the median, and by about 0.3 e at most, in perchlorates, where our DFT code's match a calculation with all the electrons."}, "notes": ["Sites are numbered by element in the order of the structure's list, and are given only where an element's atoms differ by 0.05 e or more.", "A Bader charge is not an oxidation state: in a salt it's usually smaller, and in an alloy it also counts how the atoms share the space.", "Our own script averages the atoms' charges, and gives any maximum of the density on a bond between two like atoms of a non-metal or metalloid to those atoms.", "Electrons between the atoms, as in an electride, count as an atom's unless the density has a maximum there.", "The values leave out spin–orbit coupling.", "The remaining notes are on the crystal's structure and ground state.", "r²SCAN puts the magnetic metals Cr, Fe and Co too low in energy beside many of their compounds, so one that has been made can seem unstable, most of all where that element is among its competing phases.", "The magnetic orders were compared without spin–orbit coupling, which is strong on Rh, and can change which is lowest.", "r²SCAN can give a metal moments that are too large, or that the real one lacks, and can choose the wrong order."], "caution": "The crystal's structure or ground state is in some doubt; see the notes after the results.", "values": {"mean_charges_e": {"Fe": 0.7, "Rh": -0.51, "Au": -0.26}, "charges_of_unlike_sites_e": {"Rh1": -0.67, "Rh2": -0.64, "Rh3": -0.3}, "mean_basin_volumes_Å3": {"Fe": 10.2, "Rh": 16.2, "Au": 17.9}}, "structure": {"cell": {"a": 2.999, "c": 15.49}, "sites": [["Fe", "2g", 0, 0, 0.0974], ["Fe", "2g", 0, 0, 0.2926], ["Rh", "1c", 0.5, 0.5, 0], ["Rh", "2h", 0.5, 0.5, 0.1918], ["Rh", "2h", 0.5, 0.5, 0.3788], ["Au", "1b", 0, 0, 0.5]], "relaxed_in": "r²SCAN", "starting_structure": "a calculated one from the Alexandria database"}, "ground_state": {"method": "r²SCAN", "program": "our DFT code", "energy_above_hull_meV_per_atom": 1, "magnetic_order": "ferromagnetic"}, "notes_on_the_results": {"notes": ["The remaining notes are on the crystal's structure and ground state.", "The crystal's relaxation moved far from the starting structure."]}, "run_times": {"this_property": ["Our DFT code, r²SCAN single point with Bader charges (10 atoms, 676 k-points, spin-polarised): 21 s on 16 vCPUs (AMD EPYC)."]}}